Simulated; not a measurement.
{"title": "First ligand exchange, on hydroxylated α-Al₂O₃(0001), with 15.3 bridging OH per nm²: TiCl₄ binds at O–H and loses Cl as HCl", "sort": "first ligand exchange", "process": "Steps of this sort occur in a precursor's half-cycle of atomic layer deposition. These molecules and this surface are one of many combinations that were calculated for comparison, and need not be a working process.", "equation": "O–H* + TiCl₄ → O–TiCl₃* + HCl", "notation": "A star marks what is bound to the surface.", "surface": "hydroxylated α-Al₂O₃(0001), with 15.3 bridging OH per nm²", "molecules": ["TiCl₄, titanium tetrachloride", "HCl, hydrogen chloride"], "series": [{"series": "on several surfaces: TiCl₄ binds at X–H and loses Cl as HCl", "what_changes": "the surface", "here": "hydroxylated α-Al₂O₃(0001), with 15.3 bridging OH per nm²"}, {"series": "on hydroxylated α-Al₂O₃(0001), with 15.3 bridging OH per nm²: MCl₄ binds at O–H and loses Cl as HCl", "what_changes": "the central atom M", "here": "Ti"}, {"series": "on hydroxylated α-Al₂O₃(0001), with 15.3 bridging OH per nm²: TiL₄ binds at O–H and loses L as HL", "what_changes": "the ligand L", "here": "Cl"}, {"series": "on hydroxylated α-Al₂O₃(0001), with 15.3 bridging OH per nm²: TiCl₄ loses one Cl after another, the first as it arrives from the gas", "what_changes": "the number of ligands already lost", "here": 0}], "method": {"slab": "The slab was cut from the bulk crystal, with 4 Al–O₃–Al layers, of which the lowest is held. Each outer Al was replaced by three H. Its back is bare and relaxed. The cell has r²SCAN+rVV10's own lattice constants. For this record DFT relaxed all but the 35 held atoms of the slab's 154 (Al₄₉H₂₁O₈₄), in a periodic cell of 12.58 by 12.58 Å at 120° (1.37 nm²) that is 25 Å high.", "dft": "Plane-wave PAW DFT in our DFT code, with a cutoff of 540 eV (around which the plane waves fade out), the Γ point alone, Gaussian smearing of 0.01 eV and a dipole correction. Each gas is one molecule in a box, at the same cutoff. Structures were converged on r²SCAN+rVV10's own forces, to 0.03 eV/Å unless a doubt says otherwise, by our optimiser, in which a learned potential only chooses the next point. Each energy is then a single point with a search for lower electronic states, magnetic ones included. The values in HSE06-D3(BJ), rev-vdW-DF2, RPBE and ωB97M-V are such single points on r²SCAN+rVV10's structures, and not those methods' own minima or saddles. RPBE has no dispersion term, so can put a state that dispersion binds, as it does a large adsorbed molecule, far too high.", "search": "Paths were searched with the potential PET-MAD (PET-MAD-S 1.6, learned from r²SCAN without spin), with D3(BJ) added. From 28 choices of reacting atoms it relaxed 274 poses with the bonds half made, tried to climb from 39 of them to saddles, and drove the bonds from 20 other starts, and found 12 paths, repeats included. The choices were of these sorts: at an OH bonded to two Al, with that group's own hydrogen; at an OH bonded to two Al, with the proton of a neighbour, an OH bonded to two Al; at an OH bonded to two Al, with that group's own hydrogen, from a start that also touches an OH bonded to two Al. A second learned potential made 172 further searches for saddles and relaxed 200 poses of the adsorbed gas. The path that is given began as the second potential's proposal. 8 of the lowest paths were then tried in DFT. Each saddle has a negative curvature in DFT, and was followed down on both sides. A lower path, or another reaction altogether, may exist. Any barrier between the gas and the path's start wasn't searched for in DFT.", "zero_point_terms": "They are harmonic, from the vibrations of 13 atoms at and around the reacting bonds, with all the others held. Each is for r²SCAN+rVV10's own states, and needn't suit a method whose value is between others.", "warnings": "The optimiser's points go through the program's interface for dynamics, which can warn of a trajectory's energy whenever the search jumps to an unrelated structure. A real change of electronic state at a given structure shows against its single point, and is then listed as a doubt."}, "known_errors": ["This sort of step missed our check against measurements. Against 4 measured apparent activation energies, of silanes with silica's OH and of water with Al–CH₃, with zero-point terms added, r²SCAN+rVV10 was off by 0.27 eV on average (31% of their mean size), and too low in 2. On the same structures the error was 0.26 eV (30%) in HSE06-D3(BJ), 0.28 eV (33%) in rev-vdW-DF2, 0.48 eV (56%) in RPBE. Of 5 differences over 0.3 eV between those cases, r²SCAN+rVV10 had the right sign in 3, and was off by 0.45 eV (55%) on average. One reference was measured in supercritical CO₂, and one is our slope through two measured rates. No barrier of a metal precursor, or on a nitride, was checked. As a rough test of energies, one molecule's ligand exchanges in r²SCAN+rVV10 released this share of a whole cycle's measured heat, which includes the film's condensation: 72% for Al₂O₃.", "In 97 random steps of this kind, searched with one potential, a second search with twice the tries found a path more than 0.1 eV lower, or one with no barrier, in 16, where barriers averaged 0.9 eV. Three slower ones hadn't ended, and neither search can find a mechanism that wasn't among its routes.", "On our structures, mostly of non-metals, VASP's single points repeated 133 of r²SCAN+rVV10's barriers to 0.008 eV on average (1% of their mean size), and 159 reaction energies to 0.012 eV (1%). A finer k-mesh moved such values by under 0.01 eV on average (under 1%), and by 0.17 eV at most.", "Energies are electronic ones, extrapolated to no smearing, with no zero-point, thermal or entropy terms and no spin–orbit coupling. They hold for this slab and coverage, and the slab's size wasn't varied for this case."], "doubts": ["Some of these results are doubtful; see the notes after them."], "reacting_bonds": {"site_and_mechanism": "at an OH bonded to two Al, with the proton of a neighbour, an OH bonded to two Al", "bonds_to_form": ["H144–Cl156", "Ti155–O128"], "bonds_to_break": ["O124–H144"], "pairs_that_the_search_drew_together": ["H151–O124"], "bonds_free_to_break_or_stay": ["Ti155–Cl156", "O128–H151"]}, "outcome": "Two saddles were found on the path. The path's largest rise is from intermediate 1 to the products apart.", "values": [{"quantity": "barrier", "definition": "The energy of saddle 2 less that of intermediate 1. It's the path's largest rise from a minimum to a later saddle.", "eV": {"r²SCAN+rVV10": 0.64, "HSE06-D3(BJ)": 0.67, "rev-vdW-DF2": 0.6, "RPBE": 0.42, "ωB97M-V": 0.7}, "agreement": "The slab's 4 methods with dispersion span 0.10 eV, or 16% of r²SCAN+rVV10's value.", "zero_point_term_to_add_eV": {"r²SCAN+rVV10": -0.1}}, {"quantity": "saddle's energy from the gas", "definition": "The energy of saddle 1 less that of the reactants apart. It's negative where the saddle lies below the gas's level.", "eV": {"r²SCAN+rVV10": -0.79, "HSE06-D3(BJ)": -1.05, "rev-vdW-DF2": -0.71, "RPBE": 0.59, "ωB97M-V": -0.76}, "agreement": "The slab's 4 methods with dispersion agree on the sign, and span 0.34 eV, or 43% of r²SCAN+rVV10's value. RPBE, without dispersion, has the opposite sign to r²SCAN+rVV10.", "zero_point_term_to_add_eV": {"r²SCAN+rVV10": -0.13}}, {"quantity": "reverse barrier, out of an earlier well", "definition": "The energy of saddle 1 less that of intermediate 1. It's the largest such rise on the way back from the path's end. Intermediate 1 comes before the step's own change is complete, and from the path's end back to it the largest rise is only 0.02 eV in r²SCAN+rVV10.", "eV": {"r²SCAN+rVV10": 0.68, "HSE06-D3(BJ)": 0.73, "rev-vdW-DF2": 0.63, "RPBE": 0.6, "ωB97M-V": 0.76}, "agreement": "The slab's 4 methods with dispersion span 0.13 eV, or 19% of r²SCAN+rVV10's value.", "zero_point_term_to_add_eV": {"r²SCAN+rVV10": -0.12}}, {"quantity": "largest rise", "definition": "Each method's own largest rise from one state to a later one, between the reactants and the products, among the states that it calculated. In r²SCAN+rVV10 it's from intermediate 1 to the products apart.", "eV": {"r²SCAN+rVV10": 1.19, "HSE06-D3(BJ)": 1.21, "rev-vdW-DF2": 1.11, "RPBE": 0.63, "ωB97M-V": 1.08}, "agreement": "The slab's 4 methods with dispersion span 0.13 eV, or 11% of r²SCAN+rVV10's value.", "zero_point_term_to_add_eV": {"r²SCAN+rVV10": -0.14}}, {"quantity": "adsorption energy", "definition": "The energy of the adsorbed complex less that of the reactants apart. It's negative where the gas binds, before it reacts. Places near the reacting sites were searched, and DFT also began from the lowest pose of a separate search over the whole face.", "eV": {"r²SCAN+rVV10": -1.3, "HSE06-D3(BJ)": -1.55, "rev-vdW-DF2": -1.08, "RPBE": 0.63, "ωB97M-V": -1.33}, "agreement": "The slab's 4 methods with dispersion agree on the sign, and span 0.47 eV, or 36% of r²SCAN+rVV10's value. RPBE, without dispersion, has the opposite sign to r²SCAN+rVV10.", "zero_point_term_to_add_eV": {"r²SCAN+rVV10": 0.02}}, {"quantity": "reaction energy", "definition": "The energy of the products apart less that of the reactants apart. It's negative where the step releases energy. The surface after was relaxed from this path's end, and may not be in its lowest form.", "eV": {"r²SCAN+rVV10": -0.28, "HSE06-D3(BJ)": -0.57, "rev-vdW-DF2": -0.23, "RPBE": 0.45, "ωB97M-V": -0.44}, "agreement": "The slab's 4 methods with dispersion agree on the sign, and span 0.34 eV, or 121% of r²SCAN+rVV10's value. RPBE, without dispersion, has the opposite sign to r²SCAN+rVV10.", "zero_point_term_to_add_eV": {"r²SCAN+rVV10": -0.14}}, {"quantity": "reaction energy to the lowest product found", "definition": "The same equation's energy, to the lowest product of a separate search over sites and conformers, which a learned potential proposed and DFT relaxed. No path to that product was calculated. This case's series take this value. Its route or site, before it relaxed: at an OH bonded to two Al, with that group's own hydrogen, from a start that also touches an OH bonded to two Al. In it O114 is bonded to H135, Al110, Al100 and Ti155; O121 is bonded to Ti155, Al107 and Al100; Ti155 is bonded to O121, O128, O114, Cl159, Cl158 and Cl156.", "eV": {"r²SCAN+rVV10": -1.33, "HSE06-D3(BJ)": -1.62, "rev-vdW-DF2": -1.17, "RPBE": -0.14, "ωB97M-V": -1.46}, "agreement": "The slab's 4 methods with dispersion agree on the sign, and span 0.45 eV, or 34% of r²SCAN+rVV10's value. RPBE, without dispersion, has the same sign as r²SCAN+rVV10."}, {"quantity": "reaction energy before anything leaves", "definition": "The energy of the path's end less that of the reactants apart.", "eV": {"r²SCAN+rVV10": -0.85, "HSE06-D3(BJ)": -1.13, "rev-vdW-DF2": -0.77, "RPBE": 0.35, "ωB97M-V": -0.84}, "agreement": "The slab's 4 methods with dispersion agree on the sign, and span 0.36 eV, or 42% of r²SCAN+rVV10's value. RPBE, without dispersion, has the opposite sign to r²SCAN+rVV10.", "zero_point_term_to_add_eV": {"r²SCAN+rVV10": -0.11}}, {"quantity": "desorption energy of what leaves", "definition": "The energy of the products apart less that of the path's end. It includes the surface's relaxation afterwards, and no barrier to it was searched for.", "eV": {"r²SCAN+rVV10": 0.57, "HSE06-D3(BJ)": 0.56, "rev-vdW-DF2": 0.54, "RPBE": 0.1, "ωB97M-V": 0.4}, "agreement": "The slab's 4 methods with dispersion agree on the sign, and span 0.17 eV, or 30% of r²SCAN+rVV10's value. RPBE, without dispersion, has the same sign as r²SCAN+rVV10.", "zero_point_term_to_add_eV": {"r²SCAN+rVV10": -0.03}}], "rate_constants": {"about": "log₁₀ of rates in s⁻¹ over one saddle at one site, by harmonic transition-state theory. Each takes its method's energies, and r²SCAN+rVV10's quantum vibrations of the atoms that the zero-point terms cover, with those under 50 cm⁻¹ raised to that. The spread is that of the methods with dispersion. It isn't the whole error, since tunnelling, other paths, anharmonic motion and the other atoms' entropy are left out. None is given where a barrier is too low for the theory, or from a molecule that the method binds by under 3kT. They haven't been checked against measurements, and aren't rates of growth or etching.", "tables": [{"of": "From intermediate 1 over saddle 2. The products lie above this saddle, so the whole step can be far slower.", "rates": [{"celsius": 100, "log10_per_second": {"r²SCAN+rVV10": 5.8, "HSE06-D3(BJ)": 5.5, "rev-vdW-DF2": 6.4, "RPBE": null, "ωB97M-V": 5.0}, "spread_in_decades": 1.4}, {"celsius": 200, "log10_per_second": {"r²SCAN+rVV10": 7.4, "HSE06-D3(BJ)": 7.1, "rev-vdW-DF2": 7.9, "RPBE": null, "ωB97M-V": 6.8}, "spread_in_decades": 1.1}, {"celsius": 300, "log10_per_second": {"r²SCAN+rVV10": 8.4, "HSE06-D3(BJ)": 8.2, "rev-vdW-DF2": 8.8, "RPBE": null, "ωB97M-V": 7.9}, "spread_in_decades": 0.9}, {"celsius": 400, "log10_per_second": {"r²SCAN+rVV10": 9.2, "HSE06-D3(BJ)": 9.0, "rev-vdW-DF2": 9.5, "RPBE": null, "ωB97M-V": 8.7}, "spread_in_decades": 0.8}]}, {"of": "Backwards from intermediate 1 over saddle 1.", "rates": [{"celsius": 100, "log10_per_second": {"r²SCAN+rVV10": 5.3, "HSE06-D3(BJ)": 4.7, "rev-vdW-DF2": 6.0, "RPBE": 6.5, "ωB97M-V": 4.2}, "spread_in_decades": 1.8}, {"celsius": 200, "log10_per_second": {"r²SCAN+rVV10": 7.0, "HSE06-D3(BJ)": 6.5, "rev-vdW-DF2": 7.5, "RPBE": 7.9, "ωB97M-V": 6.1}, "spread_in_decades": 1.4}, {"celsius": 300, "log10_per_second": {"r²SCAN+rVV10": 8.1, "HSE06-D3(BJ)": 7.7, "rev-vdW-DF2": 8.5, "RPBE": 8.8, "ωB97M-V": 7.4}, "spread_in_decades": 1.1}, {"celsius": 400, "log10_per_second": {"r²SCAN+rVV10": 8.9, "HSE06-D3(BJ)": 8.5, "rev-vdW-DF2": 9.3, "RPBE": 9.5, "ωB97M-V": 8.3}, "spread_in_decades": 1.0}]}]}, "states": {"about": "All of these are r²SCAN+rVV10's, unless a key names another method. An atom's number is its place in the cell, and a bonded neighbour is any atom within about 1.3 times the sum of the covalent radii, which at a saddle can be a mere contact. Energies count from the surface before the step, with any arriving gas far away. An imaginary wavenumber is from DFT's curvature along a direction that the optimiser's model gave, so its size is a lower limit. Stiff vibrations are the harmonic ones above 1300 cm⁻¹, of the atoms around the reacting bonds alone. A slab's gap and edges are those of the whole thin slab at its k-points, surface states and underside included, so they aren't the material's own. Where a molecule has no bound empty level, its LUMO is a state of its box. The dipole is the whole cell's, and is positive where its positive end is on top.", "in_order": [{"state": "the surface before the step", "is": "a minimum", "lengths_Å": {"O124–H144": 0.96, "H151–O124": 2.08, "O128–H151": 0.97}, "stiff_vibrations_per_cm": [3614, 3893], "bonded_neighbours_Å": {"O124": "H144 0.96, Al110 1.82, Al103 1.93", "O128": "H151 0.97, Al109 1.82, Al100 1.93", "H144": "O124 0.96", "H151": "O128 0.97"}, "bader_charges_e": {"O124": -1.44, "O128": -1.5, "H144": 0.57, "H151": 0.62}, "gap_eV": {"r²SCAN+rVV10": 5.0, "HSE06-D3(BJ)": 5.69}, "band_edges_from_the_vacuum_eV": {"r²SCAN+rVV10": {"highest_filled": -5.57, "lowest_empty": -0.57}, "HSE06-D3(BJ)": {"highest_filled": -6.32, "lowest_empty": -0.63}}, "dipole_e_Å": 0.84}, {"state": "the arriving gas", "is": "a molecule of TiCl₄", "lengths_Å": {"Ti155–Cl156": 2.17}, "bonded_neighbours_Å": {"Ti155": "Cl159 2.17, Cl156 2.17, Cl157 2.17, Cl158 2.17", "Cl156": "Ti155 2.17"}, "bader_charges_e": {"Ti155": 2.03, "Cl156": -0.51}, "homo_lumo_gap_eV": {"r²SCAN+rVV10": 4.07, "HSE06-D3(BJ)": 5.11}}, {"state": "the adsorbed complex", "is": "a minimum off the path, the lowest that was found with the gas whole, which may lie at another site", "energy_eV": -1.3, "lengths_Å": {"Ti155–Cl156": 2.37, "Ti155–O120": 2.13, "Ti155–O127": 2.18}, "stiff_vibrations_per_cm": [3617, 3863], "bonded_neighbours_Å": {"O120": "H147 0.98, Al106 1.91, Al99 1.95, Ti155 2.13", "O127": "H150 0.98, Al108 1.88, Al99 1.99, Ti155 2.18", "Ti155": "O120 2.13, O127 2.18, O113 2.32, Cl158 2.29, Cl157 2.34, Cl156 2.37, Cl159 2.49", "Cl156": "Ti155 2.37"}, "bader_charges_e": {"O120": -1.44, "O127": -1.45, "Ti155": 2.17, "Cl156": -0.6, "sum over the atoms from the gas": -0.21}, "gap_eV": {"r²SCAN+rVV10": 2.17, "HSE06-D3(BJ)": 3.26}, "dipole_e_Å": -0.65, "other_bonds_since_the_reactants": "O113–Ti155, O120–Ti155 and O127–Ti155 formed"}, {"state": "the path's start", "is": "a minimum", "energy_eV": -1.0, "lengths_Å": {"H144–Cl156": 2.35, "Ti155–O128": 1.86, "O124–H144": 0.96, "H151–O124": 2.32, "Ti155–Cl156": 2.27, "O128–H151": 1.03}, "stiff_vibrations_per_cm": [1307, 2571, 3802], "bonded_neighbours_Å": {"O124": "H144 0.96, Al110 1.80, Al103 1.88", "O128": "H151 1.03, Ti155 1.86, Al109 2.04", "H144": "O124 0.96", "H151": "O128 1.03", "Ti155": "O128 1.86, Cl156 2.27, Cl157 2.27, Cl159 2.32, Cl158 2.34", "Cl156": "Ti155 2.27"}, "bader_charges_e": {"O124": -1.48, "O128": -1.3, "H144": 0.6, "H151": 0.65, "Ti155": 2.13, "Cl156": -0.57, "sum over the atoms from the gas": -0.23}, "gap_eV": {"r²SCAN+rVV10": 2.37, "HSE06-D3(BJ)": 3.6}, "dipole_e_Å": -0.27, "other_bonds_since_the_reactants": "Al100–O128 parted"}, {"state": "saddle 1", "is": "a saddle", "energy_eV": -0.79, "lengths_Å": {"H144–Cl156": 2.24, "Ti155–O128": 1.83, "O124–H144": 0.97, "H151–O124": 1.32, "Ti155–Cl156": 2.29, "O128–H151": 1.21}, "angles_deg": {"O124–H144–Cl156": 143, "Ti155–Cl156–H144": 89, "Cl156–Ti155–O128": 105, "H151–O128–Ti155": 108}, "imaginary_wavenumber_per_cm": 990, "stiff_vibrations_per_cm": [1580, 3636], "bonded_neighbours_Å": {"O124": "H144 0.97, Al110 1.87, Al103 2.09", "O128": "H151 1.21, Ti155 1.83, Al109 2.11", "H144": "O124 0.97", "H151": "O128 1.21", "Ti155": "O128 1.83, Cl157 2.29, Cl156 2.29, Cl159 2.33, Cl158 2.36", "Cl156": "Ti155 2.29"}, "bader_charges_e": {"O124": -1.4, "O128": -1.27, "H144": 0.61, "H151": 0.64, "Ti155": 2.13, "Cl156": -0.59}, "gap_eV": {"r²SCAN+rVV10": 2.63, "HSE06-D3(BJ)": 3.84}, "dipole_e_Å": -0.4, "other_bonds_since_the_reactants": "Al100–O128 parted"}, {"state": "intermediate 1", "is": "a minimum", "energy_eV": -1.47, "lengths_Å": {"H144–Cl156": 1.96, "Ti155–O128": 1.73, "O124–H144": 1.0, "H151–O124": 1.02, "Ti155–Cl156": 2.39, "O128–H151": 2.4}, "stiff_vibrations_per_cm": [1677, 2812, 3104], "bonded_neighbours_Å": {"O124": "H144 1.00, H151 1.02, Al110 1.94, Al103 2.07", "O128": "Ti155 1.73, Al109 1.92", "H144": "O124 1.00", "H151": "O124 1.02", "Ti155": "O128 1.73, Cl157 2.30, Cl159 2.34, Cl158 2.36, Cl156 2.39", "Cl156": "Ti155 2.39"}, "bader_charges_e": {"O124": -1.4, "O128": -1.22, "H144": 0.63, "H151": 0.66, "Ti155": 2.12, "Cl156": -0.65}, "gap_eV": {"r²SCAN+rVV10": 2.98, "HSE06-D3(BJ)": 4.13}, "dipole_e_Å": -0.6, "other_bonds_since_the_reactants": "Al100–O128 parted"}, {"state": "saddle 2", "is": "a saddle", "energy_eV": -0.83, "lengths_Å": {"H144–Cl156": 1.54, "Ti155–O128": 1.71, "O124–H144": 1.21, "H151–O124": 0.99, "Ti155–Cl156": 3.7, "O128–H151": 2.41}, "angles_deg": {"O124–H144–Cl156": 178, "Ti155–Cl156–H144": 70, "Cl156–Ti155–O128": 97, "H151–O128–Ti155": 102}, "imaginary_wavenumber_per_cm": 58, "stiff_vibrations_per_cm": [1446, 3327], "bonded_neighbours_Å": {"O124": "H151 0.99, H144 1.21, Al110 1.87, Al103 1.99", "O128": "Ti155 1.71, Al109 1.94", "H144": "O124 1.21, Cl156 1.54", "H151": "O124 0.99", "Ti155": "O128 1.71, Cl157 2.23, Cl159 2.24, Cl158 2.25", "Cl156": "H144 1.54"}, "bader_charges_e": {"O124": -1.42, "O128": -1.19, "H144": 0.54, "H151": 0.64, "Ti155": 2.1, "Cl156": -0.67}, "gap_eV": {"r²SCAN+rVV10": 2.49, "HSE06-D3(BJ)": 3.6}, "dipole_e_Å": -0.4, "other_bonds_since_the_reactants": "Al100–O128 parted"}, {"state": "the path's end", "is": "a minimum", "energy_eV": -0.85, "lengths_Å": {"H144–Cl156": 1.45, "Ti155–O128": 1.71, "O124–H144": 1.36, "H151–O124": 0.98, "Ti155–Cl156": 4.14, "O128–H151": 2.42}, "stiff_vibrations_per_cm": [3445], "bonded_neighbours_Å": {"O124": "H151 0.98, Al110 1.86, Al103 1.99", "O128": "Ti155 1.71, Al109 1.93", "H144": "Cl156 1.45", "H151": "O124 0.98", "Ti155": "O128 1.71, Cl159 2.22, Cl157 2.23, Cl158 2.24", "Cl156": "H144 1.45"}, "bader_charges_e": {"O124": -1.43, "O128": -1.19, "H144": 0.49, "H151": 0.64, "Ti155": 2.09, "Cl156": -0.6}, "gap_eV": {"r²SCAN+rVV10": 2.81, "HSE06-D3(BJ)": 4.0}, "dipole_e_Å": -0.26, "other_bonds_since_the_reactants": "Al100–O128 parted"}, {"state": "the surface after the step", "is": "a minimum", "lengths_Å": {"Ti155–O128": 1.7, "H151–O124": 0.97, "O128–H151": 2.37}, "stiff_vibrations_per_cm": [3678], "bonded_neighbours_Å": {"O124": "H151 0.97, Al110 1.80, Al103 1.89", "O128": "Ti155 1.70, Al109 1.93", "H151": "O124 0.97", "Ti155": "O128 1.70, Cl159 2.21, Cl157 2.23, Cl158 2.25"}, "bader_charges_e": {"O124": -1.5, "O128": -1.19, "H151": 0.61, "Ti155": 2.09}, "gap_eV": {"r²SCAN+rVV10": 2.6, "HSE06-D3(BJ)": 3.85}, "band_edges_from_the_vacuum_eV": {"r²SCAN+rVV10": {"highest_filled": -6.47, "lowest_empty": -3.87}, "HSE06-D3(BJ)": {"highest_filled": -7.24, "lowest_empty": -3.38}}, "dipole_e_Å": 0.15, "other_bonds_since_the_reactants": "Al100–O128 parted"}, {"state": "the leaving gas", "is": "a molecule of HCl", "lengths_Å": {"H144–Cl156": 1.28}, "stiff_vibrations_per_cm": [2971], "bonded_neighbours_Å": {"H144": "Cl156 1.28", "Cl156": "H144 1.28"}, "bader_charges_e": {"H144": 0.29, "Cl156": -0.29}, "homo_lumo_gap_eV": {"r²SCAN+rVV10": 7.77, "HSE06-D3(BJ)": 8.29}}]}, "structures": {"about": "Positions in Å of the reacting groups and the atoms that hold them, with the vacuum along +z. The slab is periodic in its plane, so two bonded atoms may be printed a cell apart. The minima and saddles are r²SCAN+rVV10's.", "the path's start": "Al103 5.41 8.30 11.40; Al109 3.62 3.07 11.73; Al110 2.71 7.78 11.73; O124 4.26 7.33 12.53; O128 3.54 4.56 13.12; H144 4.40 7.42 13.48; H151 4.42 5.04 12.87; Ti155 3.44 4.56 14.99; Cl156 4.20 6.59 15.66; Cl157 2.65 2.54 15.69; Cl158 1.29 5.38 15.38; Cl159 5.56 3.74 15.45", "saddle 1": "Al103 5.43 8.27 11.35; Al109 3.62 3.14 11.74; Al110 2.67 7.79 11.70; O124 4.18 7.12 12.58; O128 3.45 4.77 13.07; H144 4.34 7.39 13.50; H151 3.93 5.83 12.76; Ti155 3.42 4.67 14.89; Cl156 4.16 6.71 15.62; Cl157 2.64 2.64 15.59; Cl158 1.26 5.48 15.36; Cl159 5.54 3.87 15.43", "saddle 2": "Al103 5.44 8.32 11.36; Al109 3.59 3.10 11.77; Al110 2.70 7.77 11.70; O124 4.27 7.28 12.59; O128 3.27 4.43 13.14; H144 4.35 7.60 13.76; H151 4.61 6.35 12.57; Ti155 3.31 4.45 14.85; Cl156 4.41 7.96 15.25; Cl157 2.72 2.43 15.59; Cl158 1.59 5.70 15.57; Cl159 5.42 4.54 15.59", "the path's end": "Al103 5.43 8.32 11.38; Al109 3.59 3.09 11.76; Al110 2.71 7.77 11.71; O124 4.26 7.32 12.63; O128 3.27 4.43 13.12; H144 4.37 7.77 13.91; H151 4.58 6.39 12.64; Ti155 3.30 4.39 14.83; Cl156 4.48 8.33 15.24; Cl157 2.87 2.34 15.60; Cl158 1.65 5.70 15.59; Cl159 5.33 4.81 15.61"}, "notes_on_the_results": {"doubts": ["This path's product lies 1.1 eV above the lowest that was found in r²SCAN+rVV10, so the rise to it is this path's alone, and the step's may be far lower.", "The barrier counts from intermediate 1, in which a bond has already changed, and which lies 0.17 eV below the whole adsorbed gas."]}, "run_times": ["search for the step's paths with the learned potential PET-MAD and D3(BJ) (159 atoms): 15,070 s on 16 vCPUs (AMD EPYC).", "first guesses at the step's saddles with the learned potential PET-MAD and D3(BJ) (159 atoms): 526 s on 16 vCPUs (AMD EPYC).", "searches for saddles and their ends with a learned potential, and not DFT, 3 runs (159 atoms): 30 to 437 s each on one shared H100.", "turning groups about their bonds, with no energies: 2 s on 4 vCPUs (AMD EPYC).", "relaxations with a learned potential, and not DFT, 2 runs (157 to 159 atoms): 19 to 44 s each on one shared H100.", "checks of the proposed structures with the learned potential PET-MAD and D3(BJ), 2 runs (159 atoms): 53 to 963 s each on 8 vCPUs (Intel Xeon).", "r²SCAN+rVV10 relaxation in our DFT code, with the learned potential PET-MAD choosing the steps, 11 runs (154 to 159 atoms): 34 to 107 s each on 16 vCPUs (AMD EPYC, AMD EPYC 9755, Intel Xeon).", "r²SCAN+rVV10 single point in our DFT code, with a search for lower electronic states, 16 runs (154 to 159 atoms): 48 to 206 s each on 16 vCPUs (AMD EPYC, AMD EPYC 9755, Intel Xeon).", "r²SCAN+rVV10 relaxation of a molecule in our DFT code, with the learned potential PET-MAD choosing the steps, 2 runs (2 to 5 atoms): 19 to 29 s each on 8 vCPUs (AMD EPYC, Intel Xeon).", "r²SCAN+rVV10 single point of a molecule in our DFT code, with a search for lower electronic states, 2 runs (2 to 5 atoms): 27 to 29 s each on 8 vCPUs (AMD EPYC, Intel Xeon).", "r²SCAN+rVV10 search for saddles and their ends in our DFT code, with the learned potential PET-MAD choosing the steps, 3 runs (159 atoms): 567 to 2,384 s each on 16 vCPUs (AMD EPYC).", "search for the lowest product with the learned potential PET-MAD and D3(BJ) (159 atoms): 355 s on 16 vCPUs (Intel Xeon).", "relaxations with the learned potential PET-MAD and D3(BJ) (157 atoms): 117 s on 16 vCPUs (Intel Xeon).", "rev-vdW-DF2 single point in our DFT code, with a search for lower electronic states, 2 runs (154 to 157 atoms): 30 to 64 s each on 16 vCPUs (AMD EPYC).", "RPBE single point in our DFT code, with a search for lower electronic states, 2 runs (154 to 157 atoms): 27 to 43 s each on 16 vCPUs (AMD EPYC).", "HSE06-D3(BJ) single point in our DFT code, with a search for lower electronic states, 2 runs (154 to 157 atoms): 18 s each on one H100.", "ωB97M-V single point in our DFT code, with a search for lower electronic states, 2 runs (154 to 157 atoms): 21 to 25 s each on one H200.", "rev-vdW-DF2 single point of a molecule in our DFT code, with a search for lower electronic states, 2 runs (2 to 5 atoms): 17 s each on 8 vCPUs (AMD EPYC).", "RPBE single point of a molecule in our DFT code, with a search for lower electronic states, 2 runs (2 to 5 atoms): 7 to 10 s each on 8 vCPUs (AMD EPYC).", "HSE06-D3(BJ) single point of a molecule in our DFT code, with a search for lower electronic states, 2 runs (2 to 5 atoms): 15 to 30 s each on 8 vCPUs (AMD EPYC).", "ωB97M-V single point of a molecule in our DFT code, with a search for lower electronic states, 2 runs (2 to 5 atoms): 52 to 73 s each on 8 vCPUs (AMD EPYC).", "rev-vdW-DF2 single points on 7 structures in our DFT code, with a search for lower electronic states (159 atoms): 360 s on 16 vCPUs (Intel Xeon 6975P-C).", "RPBE single points on 7 structures in our DFT code, with a search for lower electronic states (159 atoms): 350 s on 16 vCPUs (AMD EPYC 9755).", "HSE06-D3(BJ) single points on 7 structures in our DFT code, with a search for lower electronic states (159 atoms): 3,569 s on 16 vCPUs (AMD EPYC 9755).", "ωB97M-V single points on 7 structures in our DFT code, with a search for lower electronic states (159 atoms): 8,880 s on 16 vCPUs (AMD EPYC 9755).", "r²SCAN+rVV10 force constants by finite differences in our DFT code, 8 runs (154 to 159 atoms): 337 to 1,296 s each on 16 vCPUs (AMD EPYC, AMD EPYC 9755).", "r²SCAN+rVV10 force constants by finite differences in our DFT code, 2 runs (2 to 5 atoms): 35 to 121 s each on 8 vCPUs (AMD EPYC).", "search for paths from the adsorbed complex with the learned potential PET-MAD and D3(BJ) (159 atoms): 4,221 s on 8 vCPUs (AMD EPYC 9755).", "r²SCAN+rVV10 search for a saddle in our DFT code, with the learned potential PET-MAD choosing the steps (159 atoms): 223 s on 16 vCPUs (AMD EPYC 9755)."]}